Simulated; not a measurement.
{"formula": "CsMo3I3Cl4", "space_group": "P-31c", "property": "orbital make-up of the electronic states", "method": {"name": "r²SCAN+U+rVV10 (U = 2.7 eV on Mo), with Löwdin's projections of the states", "program": "our DFT code", "known_error": "In our tests on eleven compounds of Cr to Ni, VASP's U, which acts on other orbitals than our DFT code's, gave the d states 1 to 9 points more of the valence edge, in one made the lowest empty state another band's, and moved the d states' centre up by up to 0.4 eV and the anion's p down by up to 0.6 in the five where those were compared, while another choice of orbitals often changes a share by 10 to 60% of itself."}, "notes": ["Our DFT code projects the states on free atoms' orbitals, made orthogonal by Löwdin's method, and our own script averages over energy, so counts and shares are approximate.", "A shell's centre is the mean energy of the middle 80% of its filled states, over all its element's atoms, and its marks are the means around their 10% and 90% points. Its count includes its share of the bonds, so a formally empty shell has one too.", "Energies are from the valence-band top, and states are counted down to −17 eV. A shell may have gaps between its marks, so its centre is a mean and needn't be a level. Weight in a distant band can pull a mark far out, and the centre too.", "The U lowers the filled states of the shell that it acts on and raises the empty ones, so these figures depend on its size.", "The shares of the highest filled and the lowest empty state are means over any states that are degenerate with them. Those within 0.3 eV can differ, since a flatter band nearby can outweigh that state.", "The rest of the states lies in shells that aren't named, such as most elements' outer s, or in no orbital, as between the atoms. Most metals' empty p shells aren't projected on, so their neighbours' counts and shares take in part of that weight.", "The empty d shell of Cs isn't projected on, so the other atoms' shares take in part of that weight.", "These states are calculated without spin–orbit coupling, which would split Cs 5p and I 5p.", "The remaining notes are on the crystal's structure and ground state.", "A U works against bonds between atoms of Mo or W, and favours moments in their place. There are such bonds in this crystal, whose energy above the hull may therefore be much too high, unless the competing phases have them too.", "In our tests on five chlorides and bromides, the gap in r²SCAN with a U was up to 1.5 eV too narrow.", "With spin–orbit coupling a gap in r²SCAN+U+rVV10 is usually too narrow, so it needn't be nearer the real one than the gap without."], "caution": "The crystal's structure or ground state is in some doubt; see the notes after the results.", "structure": {"cell": {"a": 10.381, "c": 15.657}, "sites": [["Cs", "2b", 0, 0, 0], ["Cs", "2c", "1/3", "2/3", 0.25], ["Mo", "12i", 0.1876, 0.5226, 0.6823], ["I", "12i", 0.0495, 0.3582, 0.0856], ["Cl", "4f", "1/3", "2/3", 0.5562], ["Cl", "12i", 0.0583, 0.3865, 0.816]], "relaxed_in": "r²SCAN+U+rVV10 (U = 2.7 eV on Mo)", "starting_structure": "a calculated one from the Materials Cloud three-dimensional crystals database, as copied in the data set Massive Atomic Diversity"}, "values": {"filled_shells": {"Cs 5p": {"electrons_per_atom": 6.0, "centre_eV": -7.37, "lower_mark_eV": -7.6, "upper_mark_eV": -7.2}, "Mo 4d": {"electrons_per_atom": 5.0, "centre_eV": -2.46, "lower_mark_eV": -6.1, "upper_mark_eV": -0.5}, "I 5p": {"electrons_per_atom": 5.5, "centre_eV": -0.94, "lower_mark_eV": -2.3, "upper_mark_eV": -0.2}, "Cl 3p": {"electrons_per_atom": 5.2, "centre_eV": -4.45, "lower_mark_eV": -5.7, "upper_mark_eV": -2.4}}, "shares_within_0.3_eV_of_the_valence_band_top_percent": {"I 5p": 73, "Mo 4d": 19, "Cl 3p": 6, "the rest": 2}, "shares_within_0.3_eV_of_the_conduction_band_bottom_percent": {"Mo 4d": 87, "Cl 3p": 7, "I 5p": 3, "the rest": 3}, "shares_of_the_highest_filled_state_percent": {"I 5p": 80, "Mo 4d": 13, "Cl 3p": 5, "the rest": 2}, "shares_of_the_lowest_empty_state_percent": {"Mo 4d": 99}}, "ground_state": {"method": "r²SCAN+U+rVV10", "program": "our DFT code", "energy_above_hull_meV_per_atom": 280, "magnetic_order": "none"}, "notes_on_the_results": {"notes": ["The highest energy at which Cs 5p holds most of the states is −7.14 eV, and the next band begins 1.30 eV above that.", "The remaining notes are on the crystal's structure and ground state.", "The lowest calculated mixture of competing phases rests on the fitted energy of Mo, with which that metal's compounds are usually off by 0.1 eV for each of its atoms, and seldom by over 0.3. Alloys and other metal-rich compounds of Mo are left out in r²SCAN+U+rVV10, and one of them might lower the mixture.", "The ground state's band edges weren't searched for again with spin–orbit coupling, so its gap with that may be too wide."]}, "run_times": {"this_property": ["Our DFT code, r²SCAN+U+rVV10 single point with density of states (44 atoms, 3×3×3 k-mesh, 196-point k-mesh for the density of states): 4.5 min on 16 vCPUs (AMD EPYC)."]}}